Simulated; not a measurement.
{"formula": "Pd3AuSb8", "space_group": "R-3", "property": "plasma frequency and Fermi velocity", "method": {"name": "r²SCAN", "program": "The DFT code and BoltzTraP2 26.3.1", "known_error": "In our tests on 28 metals, its plasma frequencies missed the measured ones by 13% in the median and were mostly too high, most of all in the magnets Fe and FeSn, at 1.7 and 2.6 times the measured."}, "notes": ["BoltzTraP2 interpolated the bands from 342 irreducible k-points. The sums over the Fermi surface are at 300 K, without spin–orbit coupling. The plasma frequency is Drude's, unscreened. All electrons are taken to have one mean free path λ, which isn't calculated. Correlations that make electrons heavier are left out."], "structure": {"cell": {"a": 9.287, "c": 11.389}, "sites": [["Pd", "9d", 0.5, 0, 0.5], ["Au", "3b", 0, 0, 0.5], ["Sb", "6c", 0, 0, 0.1255], ["Sb", "18f", 0.0012, 0.2565, 0.6277]], "relaxed_in": "r²SCAN", "starting_structure": "a calculated one from the Materials Project"}, "values": {"plasma_frequency_eV": 3.16, "rms_fermi_velocity_1e5_m_per_s": 5.5, "resistivity_times_mean_free_path_1e-16_ohm_m2": 28.5, "lowest_plasma_frequency_eV": 3.11, "highest_plasma_frequency_eV": 3.25, "resistivity_times_mean_free_path_along_best_axis_1e-16_ohm_m2": 27.3, "resistivity_times_mean_free_path_along_worst_axis_1e-16_ohm_m2": 29.1}, "ground_state": {"method": "r²SCAN", "program": "dft", "energy_above_hull_meV_per_atom": 0, "magnetic_order": "none"}, "notes_on_the_results": {"notes": ["The plasma frequency is 3.11 eV in the ab plane and 3.25 along c, with a root mean square of 3.16. On their own k-mesh, these sums have 0.30 states per eV and atom at the Fermi level.", "The resistivity times λ is 29.1 × 10⁻¹⁶ Ω m² in the ab plane and 27.3 along c, with a harmonic mean of 28.5."]}, "run_times": {"this_property": ["r²SCAN single point with band energies, 5 runs (12 atoms, 196 k-points): from 12 s (bands at 46 k-points) to 40 s (bands at 320 k-points) on 16 vCPUs (AMD EPYC), summing to 2.2 min.", "BoltzTraP2, band interpolation and Boltzmann transport, 3 runs (12 atoms, 5 bands): from 3 s (46 irreducible k-points) to 4 s (342 irreducible k-points) on 4 vCPUs (Intel Xeon), summing to 11 s.", "Together these used 36 vCPU-minutes."]}}